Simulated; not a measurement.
{"formula": "Ge4Se3S", "space_group": "P-1", "property": "band gap", "method": {"name": "HSE06, without phonons or spin–orbit coupling, but for the values that name the coupling", "program": "dft", "known_error": "In our tests on 150 semiconductors to which it gave 1 to 4 eV, HSE06 missed the measured gap by 0.3 eV on average, and was up to about 1 eV too narrow in ionic ones."}, "structure": {"cell": {"a": 5.877, "b": 5.877, "c": 11.481, "alpha": 101.78, "beta": 102.24, "gamma": 100.62}, "sites": [["Ge", "2i", 0.1279, 0.2457, 0.1247], ["Ge", "2i", 0.2415, 0.6162, 0.6207], ["Ge", "2i", 0.244, 0.8698, 0.3799], ["Ge", "2i", 0.3624, 0.255, 0.8678], ["Se", "2i", 0.2074, 0.6968, 0.1511], ["Se", "2i", 0.2975, 0.8065, 0.8499], ["Se", "2i", 0.3034, 0.2988, 0.3547], ["S", "2i", 0.1889, 0.2113, 0.6501]], "relaxed_in": "r²SCAN+rVV10", "starting_structure": "an ordered model of a disordered alloy, made by putting other elements into a structure from the Materials Project or the Crystallography Open Database and relaxing it with the learned potential PET-OMat"}, "values": {"band_gap_eV": 1.45, "gap_type": "direct", "valence_top_at": "Γ", "conduction_bottom_at": "Γ", "least_direct_gap_eV": 1.45, "band_gap_with_spin_orbit_eV": 1.44}, "measured": ["Measured on GeS0.25Se0.75 (alloy, Pnma): band gap 1.27 eV (nanostructure, diffuse reflectance)."], "ground_state": {"method": "r²SCAN+rVV10", "program": "dft", "energy_above_hull_meV_per_atom": 31, "band_gap_eV": 1.11, "magnetic_order": "none"}, "notes_on_the_results": {"notes": ["The gap with spin–orbit coupling is HSE06's, less the 0.01 eV that the coupling takes from the gap in r²SCAN on this structure."]}, "run_times": {"this_property": ["HSE06 single point with band energies (16 atoms, 60 k-points, bands at 9 k-points): 42 s on 32 vCPUs (AMD EPYC).", "r²SCAN single point (16 atoms, 32 k-points): 13 s on 4 vCPUs (AMD EPYC).", "r²SCAN single point (16 atoms, 140 k-points): 18 s on 16 vCPUs (AMD EPYC).", "r²SCAN single point with band energies, 2 runs (16 atoms, 32 k-points): 13 s (bands at 82 k-points) and 20 s (bands at 133 k-points) on 16 vCPUs (AMD EPYC).", "r²SCAN single point with band energies (16 atoms, 32 k-points, bands at 15 k-points): 17 s on 4 vCPUs (AMD EPYC).", "r²SCAN+SOC single point with band energies (16 atoms, 32 k-points, with a search for the band edges over many further k-points): 28 s on 16 vCPUs (AMD EPYC).", "Together these used 45 vCPU-minutes.", "Of these, the runs added for a study of the band edges with spin–orbit coupling (methods run: r²SCAN, r²SCAN+SOC) used 23 vCPU-minutes.", "A calculation may also rest on runs that weren't added for it."]}}